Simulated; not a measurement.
{"formula": "LaIrSnH2", "space_group": "P6_3/mmc", "property": "relaxed structure and formation energy", "method": {"name": "r²SCAN", "program": "dft", "known_error": "On compounds other than oxides and halides in our tests, it missed measured formation enthalpies by 0.06 eV per atom and volumes by 1.6% on average. Its competing phases and elements may have used any of our builds. Put on one zero, their energies agreed within 0.13 meV per atom in nine of ten, but about one magnetic run in fifty ended in another state."}, "notes": ["A learned potential took the relaxation's first steps, and DFT finished it. No distortion of lower symmetry was looked for, except any that an order of spins or orbitals brings, so the crystal may be unstable against one.", "The values with spin–orbit coupling rest on a further run, with no atom moved and the spins started along c. All the others leave it out.", "The hull is built from a list of measured and predicted phases of these elements, in the same method. Most of those were relaxed by a learned potential and then loosely by DFT, which in a few left the potential's cell as it was.", "In our tests the cohesive energies of 22 transition metals missed by 0.4 eV per atom on average, and a compound carries its elements' errors in proportion.", "The states at the Fermi level are averaged over about 0.1 eV.", "The formation energy leaves out zero-point energy, which matters with so much hydrogen.", "Our list of phases has no other structure of this formula, so none was compared."], "caution": "Some of these results are doubtful; see the notes after them.", "values": {"formation_energy_eV_per_atom": -0.724, "energy_above_hull_meV_per_atom": 0, "cohesive_energy_eV_per_atom": 4.52, "band_gap_eV": 0.0, "states_at_fermi_level_per_eV_per_atom": 0.56, "unenhanced_sommerfeld_coefficient_mJ_per_K2_per_mol_of_atoms": 1.31, "density_g_per_cm3": 9.47, "volume_Å3_per_atom": 15.84, "magnetic_order": "ferromagnetic", "kind_of_order_is_decided_in_this_method": false, "net_moment_μB_per_formula_unit": 0.29, "formation_energy_with_spin_orbit_eV_per_atom": -0.721, "band_gap_with_spin_orbit_eV": 0.0, "states_at_fermi_level_with_spin_orbit_per_eV_per_atom": 0.61, "dimensions_of_bonding": 3, "is_polar": false, "nearest_neighbours_Å": {"Ir–H": 1.7, "Sn–H": 2.65, "La–H": 2.69}, "neighbours": {"La": "6 H at 2.69 Å, 6 Ir at 3.43 Å and 6 Sn at 3.43 Å", "Ir": "2 H at 1.70 Å (180° apart), 3 Sn at 2.65 Å and 6 La at 3.43 Å", "Sn": "2 H at 2.65 Å, 3 Ir at 2.65 Å and 6 La at 3.43 Å", "H": "1 Ir at 1.70 Å, 1 Sn at 2.65 Å and 3 La at 2.69 Å"}, "lowest_mixture_of_other_formulas": [{"formula": "LaIrH6", "space_group": "R-3m", "share_of_atoms": 0.4, "formation_energy_eV_per_atom": -0.611, "structure_is_from": "Alexandria"}, {"formula": "LaIrSnH", "space_group": "Pnma", "share_of_atoms": 0.4, "formation_energy_eV_per_atom": -0.809, "structure_is_by_analogy": true}, {"formula": "LaIrSn2", "space_group": "Cmcm", "share_of_atoms": 0.2, "formation_energy_eV_per_atom": -0.779, "structure_is_by_analogy": true}], "energy_above_that_mixture_meV_per_atom": 0}, "structure": {"cell": {"a": 4.59, "c": 8.683}, "sites": [["La", "2a", 0, 0, 0], ["Ir", "2c", "1/3", "2/3", 0.25], ["Sn", "2d", "1/3", "2/3", 0.75], ["H", "4f", "1/3", "2/3", 0.0547]], "relaxed_in": "r²SCAN", "before_relaxation": {"source": "a guess, made by putting other elements into another crystal's structure, and relaxing or resizing it with learned potentials", "space_group": "P6_3/mmc", "cell": {"a": 4.627, "c": 8.572}, "sites": [["La", "2a", 0, 0, 0], ["Ir", "2c", "1/3", "2/3", 0.25], ["Sn", "2d", "1/3", "2/3", 0.75], ["H", "4f", "1/3", "2/3", 0.0541]]}}, "notes_on_the_results": {"notes": ["Through its 6 H, La shares edges with 6 La. That count leaves out Ir and Sn.", "The formation energy is relative to double hcp La, fcc Ir, grey Sn and H₂ molecules.", "The relaxed crystal is itself among the listed phases, one built by analogy with a form of LaNiSnH₂.", "The magnetic order is undecided, since the lowest states are too close to rank with confidence. DFT often gives a metal weak moments that the real one lacks, so this one's may not be real."]}, "run_times": {"relaxation_and_ground_state": ["The learned potential PET-MAD, first guess at the structure, which DFT may not use (10 atoms): 13 s on 4 vCPUs (AMD EPYC).", "r²SCAN single point, 8 runs (10 atoms): from 7 s (256 k-points, light settings) to 38 s (726 k-points, spin-polarised) on 4 vCPUs (Intel Xeon), summing to 2.5 min.", "r²SCAN single point, 3 runs (20 atoms, 128 k-points, spin-polarised, light settings): 11 to 66 s each on 16 vCPUs (Intel Xeon), summing to 92 s.", "r²SCAN relaxation (10 atoms, 320 k-points, 6 steps): 15 s on 4 vCPUs (Intel Xeon).", "r²SCAN single point with band energies (10 atoms, 726 k-points, bands at 128 k-points, spin-polarised): 19 s on 16 vCPUs (Intel Xeon).", "r²SCAN single point with density of states (10 atoms, 196 k-points, 1,568-point k-mesh for the density of states, spin-polarised): 12 s on 16 vCPUs (Intel Xeon).", "r²SCAN+SOC single point with density of states (10 atoms, 196 k-points, 1,568-point k-mesh for the density of states): 19 s on 16 vCPUs (Intel Xeon).", "Together these used 50 vCPU-minutes."]}}